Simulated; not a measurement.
{"formula": "MnCo2Ni5", "space_group": "Fmm2", "property": "electric field gradients and quadrupole couplings", "method": {"name": "r²SCAN", "program": "our DFT code", "known_error": "In our tests on 74 crystals, none a known magnet or with a U, 83 quadrupole couplings lay typically 10% from the measured ones, but small ones can be far off, and in four salts with nearly degenerate d orbitals Fe's Mössbauer splittings were mostly 1.6 to 3 times too large."}, "notes": ["The gradients are for atoms at rest. Vzz is the tensor's principal value of largest size. A coupling is the size of eQVzz/h, for the isotope's tabulated quadrupole moment Q (Stone, IAEA, INDC(NDS)-0833, 2021). A site's number counts its element's sites in the structure's order.", "The gradients are those of the magnetic state, whose order, uneven filling of the orbitals or slight distortion can give a site a gradient or an asymmetry that the structure's symmetry forbids. Where it makes a site's atoms differ, the largest is given. An NQR line leaves out the hyperfine field of that order, which would split it.", "The remaining notes are on the crystal's structure and ground state.", "r²SCAN puts the magnetic metals Cr, Fe and Co too low in energy beside many of their compounds, so one that has been made can seem unstable, most of all where that element is among its competing phases.", "r²SCAN can give a metal moments that are too large, or that the real one lacks, and can choose the wrong order."], "caution": "Some of these results are doubtful; see the notes after them.", "values": {"sites": {"Mn": {"Vzz_1e21_V_per_m2": -0.92, "asymmetry": 0.05, "isotope": "55Mn", "quadrupole_coupling_size_MHz": 7.35, "highest_NQR_line_MHz": 2.2}, "Co": {"Vzz_1e21_V_per_m2": -2.34, "asymmetry": 0.1, "Vzz_axis": "towards a neighbouring Mn", "isotope": "59Co", "quadrupole_coupling_size_MHz": 23.8, "highest_NQR_line_MHz": 5.09}, "Ni1": {"Vzz_1e21_V_per_m2": -0.51, "asymmetry": 0.42, "isotope": "61Ni", "quadrupole_coupling_size_MHz": 1.99, "highest_NQR_line_MHz": 1.02}, "Ni2": {"Vzz_1e21_V_per_m2": 1.35, "asymmetry": 0.08, "isotope": "61Ni", "quadrupole_coupling_size_MHz": 5.31, "highest_NQR_line_MHz": 2.66}, "Ni3": {"Vzz_1e21_V_per_m2": 1.68, "asymmetry": 0.7, "isotope": "61Ni", "quadrupole_coupling_size_MHz": 6.58, "highest_NQR_line_MHz": 3.55}}}, "structure": {"cell": {"a": 4.951, "b": 8.158, "c": 8.679}, "sites": [["Mn", "4a", 0, 0, 0], ["Co", "8c", 0, 0.241, 0.3347], ["Ni", "4a", 0, 0, 0.5014], ["Ni", "8b", 0.25, 0.25, 0.085], ["Ni", "8d", 0.2475, 0, 0.7504]], "relaxed_in": "r²SCAN", "starting_structure": "a calculated one from the Alexandria database"}, "ground_state": {"method": "r²SCAN", "program": "our DFT code", "energy_above_hull_meV_per_atom": 47, "magnetic_order": "ferromagnetic"}, "notes_on_the_results": {"notes": ["Among the atoms of Co, Vzz lies along 2 different directions.", "By Löwdin's projections, Co's d orbitals hold 7.73 electrons, and dxy + dx²−y² − (dxz + dyz)/2 − dz² is −0.08, with z along the axis of Vzz. These counts move charge from anions to cations, so they compare only between sites with like neighbours, and to about 0.03 electron. A positive imbalance makes Vzz more positive, but uneven p orbitals, which aren't counted, often outweigh it.", "The gradient at Ni1, Ni2 and Ni3 is less sure than the known error says. In our repeats of gradients over 0.3 × 10²¹ V/m² that passed our other checks, our DFT code's and VASP's sizes differed by over a quarter at 17 of 48 sites of Ni and 12 of 44 of Ir, against 4% of all others.", "At Mn, Ni1, Ni2 and Ni3, a coarser mesh of k-points may change the gradient by up to a quarter, or by 0.04 × 10²¹ V/m² where it is small."]}, "run_times": {"this_property": ["Our DFT code, r²SCAN single point with electric field gradients, 2 runs (8 atoms, spin-polarised): 2.0 min (13×13×13 k-mesh) and 3.8 min (17×17×17 k-mesh) on 16 vCPUs (AMD EPYC).", "Our DFT code, r²SCAN single point (8 atoms, 960 k-points, spin-polarised): 89 s on 16 vCPUs (AMD EPYC).", "Together these used 1.9 vCPU-hours."]}}